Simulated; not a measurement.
{"formula": "KLiYF5", "space_group": "P2_1/c", "property": "band gap", "method": {"name": "HSE06, without phonons or spin–orbit coupling, but for the values that name the coupling", "program": "dft"}, "notes": ["Coordinates of k are in the reciprocal axes of the conventional cell."], "values": {"band_gap_eV": 9.44, "gap_type": "direct", "valence_top_at": "Γ", "conduction_bottom_at": "Γ", "least_direct_gap_eV": 9.44, "band_gap_with_spin_orbit_eV": 9.44}, "structure": {"cell": {"a": 6.381, "b": 23.691, "c": 6.307, "beta": 113.35}, "sites": [["K", "4e", 0.1573, 0.2009, 0.4595], ["K", "4e", 0.2567, 0.0495, 0.5444], ["Li", "4e", 0.2198, 0.5021, 0.5546], ["Li", "4e", 0.352, 0.7496, 0.9633], ["Y", "4e", 0.1065, 0.6259, 0.6827], ["Y", "4e", 0.4715, 0.626, 0.3178], ["F", "4e", 0.0177, 0.5316, 0.6903], ["F", "4e", 0.0855, 0.7137, 0.7861], ["F", "4e", 0.1223, 0.6113, 0.0486], ["F", "4e", 0.1625, 0.1226, 0.1731], ["F", "4e", 0.2565, 0.6776, 0.4678], ["F", "4e", 0.2586, 0.1327, 0.8269], ["F", "4e", 0.3236, 0.5726, 0.5375], ["F", "4e", 0.46, 0.6379, 0.9524], ["F", "4e", 0.4651, 0.0371, 0.2482], ["F", "4e", 0.4876, 0.2222, 0.2279]], "relaxed_in": "r²SCAN", "starting_structure": "a calculated one from the Materials Project"}, "ground_state": {"method": "r²SCAN", "program": "dft", "energy_above_hull_meV_per_atom": 0, "band_gap_eV": 8.07, "magnetic_order": "none"}, "notes_on_the_results": {"notes": ["The valence bands are as high at a point near k = (0.13, 0.08, 0.14), to within 0.01 eV.", "Spin–orbit coupling doesn't change the gap in r²SCAN on this structure, and so is taken not to change HSE06's."], "on_the_method": {"known_error": "In our tests on 19 halides to which it gave over 6 eV, HSE06 was 2 eV narrower than the measured gap on average."}}, "run_times": {"this_property": ["HSE06 single point with band energies (64 atoms, 9 k-points, bands at 8 k-points): 67 s on 32 vCPUs (Intel Xeon).", "r²SCAN+SOC single point with band energies (64 atoms, 15 k-points, with a search for the band edges over many further k-points): 3.7 min on 16 vCPUs (Intel Xeon).", "Together these used 95 vCPU-minutes.", "Of these, the runs added for a study of the band edges with spin–orbit coupling (methods run: r²SCAN+SOC) used 59 vCPU-minutes.", "A calculation may also rest on runs that weren't added for it."]}}